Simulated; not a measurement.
{"formula": "NaAgZr2F11", "space_group": "P-1", "property": "magnetic ground state among collinear orders", "method": {"name": "r²SCAN", "program": "dft", "known_error": "On insulators without a U in our tests, it told rightly whether a magnet has a net moment or is an antiferromagnet in 124 of 135, missed measured ordered moments by 0.4 μB on average, and gave an order to 9 of 22 that really have none. Its competing phases and elements may have used one too. Put on one zero, their energies agreed within 0.13 meV per atom in nine of ten, but about one magnetic run in fifty ended in another state."}, "notes": ["The moments are spins alone, and a site's is that within a sphere whose radius is about 0.4 of its atom's shortest bond.", "A label such as F3 counts that element's sites, in the structure's order."], "caution": "Some of these results are doubtful; see the notes after them.", "structure": {"cell": {"a": 5.563, "b": 5.894, "c": 7.83, "alpha": 111.41, "beta": 95.78, "gamma": 105.88}, "sites": [["Na", "1a", 0, 0, 0], ["Ag", "1g", 0, 0.5, 0.5], ["Zr", "2i", 0.4906, 0.2631, 0.7695], ["F", "1f", 0.5, 0, 0.5], ["F", "2i", 0.2236, 0.9351, 0.7385], ["F", "2i", 0.2744, 0.5089, 0.3413], ["F", "2i", 0.2248, 0.8069, 0.1163], ["F", "2i", 0.2029, 0.3566, 0.6615], ["F", "2i", 0.3568, 0.3395, 0.0265]], "relaxed_in": "r²SCAN", "starting_structure": "a measured one from the Crystallography Open Database"}, "values": {"magnetic_order": "ferromagnetic", "kind_of_order_is_decided_in_this_method": false, "net_moment_μB_per_formula_unit": 1.0, "magnetisation_T": 0.052, "site_moments_μB": {"Ag": 0.62, "F3": 0.09, "F5": 0.06}, "list_of_orders": [{"order": "spins opposed in all of the Ag–Ag pairs at 5.56 Å, all at 5.89 Å and none at 7.83 Å", "energy_meV_per_magnetic_atom": -0.2}, {"order": "spins opposed in all of the Ag–Ag pairs at 5.56 Å, all at 5.89 Å and all at 7.83 Å", "energy_meV_per_magnetic_atom": -0.2}, {"order": "spins opposed in none of the Ag–Ag pairs at 5.56 Å, none at 5.89 Å and all at 7.83 Å", "energy_meV_per_magnetic_atom": 0.0}, {"order": "parallel spins", "energy_meV_per_magnetic_atom": 0}]}, "ground_state": {"method": "r²SCAN", "program": "dft", "energy_above_hull_meV_per_atom": 26}, "notes_on_the_results": {"notes": ["By their coarse meshes of k-points, the list's energies can be several meV off.", "The lowest orders that were compared lie within 1 meV per magnetic atom of each other, so in this method the crystal would order only below about 10 K, if at all, unless other pairs of spins couple more strongly.", "The crystal's relaxation moved far from the starting structure.", "The magnetic order is undecided, since the lowest states are too close to rank with confidence. One of them has opposed spins and no net moment, and the values are for another.", "No state is clearly lower than this one, of those found from nine collinear starts. The list's distances and energies, per Ag, are from rougher runs with fewer k-points, on the structure relaxed from parallel spins. With the full k-points, and relaxed only where that promised a gain, the best other state lies 0.2 meV per Ag lower. That is so slight that parallel spins are shown by convention. In the rougher runs, an opposed order at +0.2 meV per Ag has a gap in r²SCAN that is 0.08 eV wider than parallel spins'. The list leaves out further states, from +0.2 up.", "Without a U, the gap in r²SCAN of a compound with moments on an open d shell can be several times too narrow."]}}